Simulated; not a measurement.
{"kind": "a ferroelectric domain wall's energy and its barrier to moving", "material": "HfO₂", "phase": "the polar orthorhombic phase (Pca2₁), with its long axis a, its polar and spacer layers of oxygen stacked along b, and its polar axis c. Its non-polar parent is taken as the cubic fluorite", "condition": "a bulk crystal strained across its polar axis, by +2% in both directions, with c relaxed, as in a film", "wall": "180° wall on (010), with the tetragonal pattern reversed and the polar layers in register, which is locally Pbca", "domains": "B is A under the operation (a,b,−c) about a cation's site of the cubic fluorite. The tetragonal pattern is the oxygen columns' alternating shift along a.", "route": "As the wall moves, the threefold oxygens pass through the cations' plane, into the next tetrahedron along c. A layer that is half switched shears towards the monoclinic phase, and isn't counted as a form of this wall.", "method": "Plane-wave PAW DFT at 0 K, with no applied field and no zero-point energy, in our DFT code, whose builds are named with the runs below. The main method is r²SCAN+rVV10, on whose forces the structures were relaxed. The periodic cell has 132 sites and two walls, and is 56 Å long. Its first two vectors are the single domain's, and its third was free, under that domain's own stress, so that the energies are enthalpies. The two domains were joined at a plane and relaxed, from 1 start. The learned potential PET-MAD then relaxed 15 shaken or shifted copies of one wall, and found no other low form that passed our tests, which bar a sheared one. The step is a climbing elastic band of 9 images, on which one wall moves by 5.12 Å to its next like place, everywhere at once. PET-MAD relaxed 4 starting paths, and DFT 2 of them, with steps that the potential proposed. The barrier counts from the wall's own form, and a band can pass a monoclinic layer that lies lower than its images show. For those starts and steps, a rough term for long-range electric fields was added to the potential. All that was done again in r²SCAN and PBEsol, each from its own relaxed crystal. The values in LDA and HSE06 are single points on the main method's structures, stretched to each one's own lattice, which tend to agree better than separate relaxations would. Our DFT code's energies are on a 4×4×1 k-mesh through Γ, where the relaxations had it shifted, at a cutoff of 540 eV (510 in HSE06). Its search for lower electronic states was on for each of those points, which were closed shells, without spin. A real wall moves far more easily, by small nuclei and with the help of heat.", "numerical_checks": "In a few early wurtzites and PbTiO₃, VASP's wall energies and barriers on the same structures lay within 3% of these. In 19 walls a search three times as wide changed no energy by over 0.1%, and lowered no barrier by over 3.4 mJ/m² (7%). In short cells of 17 wurtzites and PbTiO₃ the RPA's wall energies lay 3 to 14% over r²SCAN's, and its barriers within 9%. In AgI, CuI and CuBr its energies were 25 to 290% higher, and its barriers up to 41%. In nine fluorites its energies lay within 3%, but for the Pbca wall's, which were about 10 mJ/m² (35 to 71%) lower, and its barriers were up to 54% higher. In longer cells GaN's values moved by under 1%, and the energy and barrier of PbTiO₃'s 90° wall by 1.5 and 11%.", "series": ["The 180° wall on (010), with the tetragonal pattern reversed and the polar layers in register, which is locally Pbca, moving so that the threefold oxygens pass through the cations' plane, into the next tetrahedron along c, in bulk HfO₂ that is strained across its polar axis, changing the biaxial strain"], "lab_check": "No measured wall energy, barrier or binding energy was found for HfO₂ or ZrO₂, so these values are unchecked. Of the first twelve 180° walls calculated in Hf₀.₅Zr₀.₅O₂, the main method's lowest is the one that is locally Pbca, which is the one that has been imaged (PMC8814215). That is a weak test, since earlier calculations agree. A preprint's line scans find more La at two of HfO₂'s walls than in the domains (arXiv:2603.15041), and our mark, set beforehand, was that La paired with a vacancy binds by over 0.05 eV at more than half of the walls. It does so at four of the six that were calculated, one of them by only 0.07 eV, and the other two give no binding, since the vacancy hops. That too is weak, as it tests only a sign, and our rule for telling a hop was settled after those runs.", "wall_energy_mJ_per_m2": {"r²SCAN+rVV10": 9.4, "r²SCAN": 27.7, "PBEsol": 11.9, "LDA": -4.2, "HSE06": 33.8}, "barrier_to_one_step_mJ_per_m2": {"r²SCAN+rVV10": 257.8, "r²SCAN": 268.9, "PBEsol": 248.4, "LDA": 255.4, "HSE06": 294.4}, "agreement": "The methods disagree on the sign of the wall's energy, and span 112% of the largest value. The methods agree on the sign of the barrier, and span 16% of the largest value.", "frame": "The wall lies in the xy plane, with the domain A above it and B below, and a step moves it upwards, so that B grows. From the non-polar parent, A's cations are shifted against its anions towards +x, and B's towards −x, and at a 90° wall both towards +z as well. A row is a line of atoms along x.", "in_r²SCAN+rVV10": {"single_domain": {"lattice_Å": {"a": 5.336, "b": 5.118, "c": 4.986}, "tensile_stress_GPa": {"a": 8.5, "b": 9.2, "c": 0.0}, "change_of_polarisation_as_the_wall_passes_by_Berry_phases_µC_per_cm2": 141.3}, "expansion_across_the_wall_pm": -4, "offset_of_A's_cation_lattice_from_B's_along_x_and_y_pm": [-9, 0], "rows_across_the_wall": {"columns": "element, height above the wall (Å), shift along x (Å) from the middle of its four cations in the cubic parent", "rows": ["O -7.7 0.543", "O -7.7 0.545", "O -5.1 -0.007", "O -5.1 -0.006", "O -2.6 0.578", "O -2.6 0.590", "O 0.0 0.013", "O 0.0 -0.014", "O 2.6 -0.590", "O 2.6 -0.578", "O 5.1 0.007", "O 5.1 0.007", "O 7.7 -0.545", "O 7.7 -0.543"]}, "bonds_and_charges": {"about": "An ion's neighbours are the counter-ions within 1.27 times the mean of its three shortest bonds.", "in_a_domain": {"O": {"least_and_most_Bader_charge": [-1.37, -1.36]}, "Hf": {"ions_by_number_of_neighbours": {"7": 4}, "shortest_mean_longest_bond_Å": [2.045, 2.163, 2.3], "least_and_most_Bader_charge": [2.74, 2.74]}}, "within_2.9_Å_of_the_wall": {"O": {"least_and_most_Bader_charge": [-1.38, -1.36]}, "Hf": {"ions_by_number_of_neighbours": {"7": 4}, "shortest_mean_longest_bond_Å": [2.049, 2.16, 2.225], "least_and_most_Bader_charge": [2.74, 2.74]}}, "the_same_at_the_top_of_the_step": {"Hf": {"ions_by_number_of_neighbours": {"6": 2, "7": 4}, "shortest_mean_longest_bond_Å": [2.027, 2.152, 2.242], "least_and_most_Bader_charge": [2.72, 2.74]}, "O": {"least_and_most_Bader_charge": [-1.38, -1.36]}}}, "step": {"wall's_area_in_the_cell_Å2": 26.6, "images'_energies_meV": [0, 7, 73, 287, 428, 57, 422, 227, 35, 6, 0], "share_of_the_step's_dipole_by_formal_charges": [0.0, 0.01, 0.05, 0.15, 0.28, 0.5, 0.73, 0.88, 0.98, 1.0, 1.0], "furthest_move": "O, by 1.23 Å", "order": "The cell's 2 moving rows go partly out of step.", "field_that_would_tilt_every_image_below_the_start_to_first_order_MV_per_cm": 15.0}}, "in_r²SCAN": {"lattice_Å": {"a": 5.351, "b": 5.131, "c": 5.005}, "tensile_stress_GPa": {"a": 7.7, "b": 9.0, "c": 0.0}, "change_of_polarisation_as_the_wall_passes_by_Berry_phases_µC_per_cm2": 145.9}, "in_PBEsol": {"lattice_Å": {"a": 5.333, "b": 5.118, "c": 4.983}, "tensile_stress_GPa": {"a": 8.1, "b": 8.8, "c": 0.0}, "change_of_polarisation_as_the_wall_passes_by_Berry_phases_µC_per_cm2": 140.6}, "band_edges": {"about": "On the k-mesh, with the potentials lined up in the middles of the domains.", "r²SCAN+rVV10": {"gap_of_a_single_domain_eV": 4.979, "gap_of_the_cell_with_walls_eV": 4.828, "shifts_of_its_valence_and_conduction_edges_eV": [0.0, -0.15]}, "HSE06": {"gap_of_a_single_domain_eV": 6.106, "gap_of_the_cell_with_walls_eV": 5.962, "shifts_of_its_valence_and_conduction_edges_eV": [-0.01, -0.15]}}, "structure_in_r²SCAN+rVV10": {"about": "The atoms within 5.5 Å of the plane where the domains were joined, in Å.", "cell": [[4.986, 0.0, 0.0], [0.0, 5.336, 0.0], [0.0, 0.0, 56.227]], "atoms": ["O 1.289 1.453 -4.923", "O 3.782 1.214 -4.922", "O 1.290 4.123 -5.288", "O 3.783 3.880 -5.288", "Hf 0.052 2.844 -3.908", "Hf 2.545 -0.177 -3.908", "O -0.633 1.974 -2.174", "O 1.860 0.694 -2.174", "O -0.621 4.642 -2.922", "O 1.872 3.361 -2.922", "Hf 0.019 0.183 -1.184", "Hf 2.512 2.485 -1.183", "O 1.263 1.392 0.208", "O 3.756 1.276 0.208", "O 1.236 3.944 -0.212", "O 3.729 4.059 -0.212", "Hf -0.012 2.851 1.180", "Hf 2.481 -0.183 1.180", "O 0.628 1.974 2.918", "O 3.120 0.693 2.918", "O 0.639 4.642 2.170", "O 3.132 3.362 2.169", "Hf -0.046 0.176 3.904", "Hf 2.447 2.491 3.904", "O 1.210 1.212 5.284", "O 3.703 1.456 5.284", "O 1.210 3.882 4.918", "O 3.703 4.121 4.918"]}, "run_times": ["r²SCAN+rVV10 relaxation of the unit cell in our DFT code, with starts or steps proposed by the learned potential PET-MAD, and its Berry phases, 2 runs (12 atoms): 73 to 108 s each on 8 vCPUs (AMD EPYC).", "r²SCAN+rVV10 relaxations and elastic bands of a clean wall in our DFT code, with starts or steps proposed by the learned potential PET-MAD and a rough term for long-range fields (132 atoms): 8,192 s on 16 vCPUs (AMD EPYC).", "r²SCAN+rVV10 single points in our DFT code, with a search for lower electronic states (132 atoms): 1,363 s on 16 vCPUs (AMD EPYC).", "LDA relaxation of the unit cell in our DFT code, with starts or steps proposed by the learned potential PET-MAD, and its Berry phases, 2 runs (12 atoms): 55 to 107 s each on 8 vCPUs (AMD EPYC).", "LDA single points in our DFT code, with a search for lower electronic states (132 atoms): 375 s on 16 vCPUs (AMD EPYC).", "HSE06 relaxation of the unit cell in our DFT code, with starts or steps proposed by the learned potential PET-MAD, 2 runs (12 atoms): 63 to 89 s each on 8 vCPUs (AMD EPYC).", "HSE06 single points in our DFT code, with a search for lower electronic states (132 atoms): 159 s on one H200.", "r²SCAN relaxation of the unit cell in our DFT code, with starts or steps proposed by the learned potential PET-MAD, and its Berry phases, 2 runs (12 atoms): 61 to 75 s each on 8 vCPUs (AMD EPYC).", "r²SCAN relaxations and elastic bands of a clean wall in our DFT code, with starts or steps proposed by the learned potential PET-MAD and a rough term for long-range fields (132 atoms): 7,467 s on 16 vCPUs (AMD EPYC).", "r²SCAN single points in our DFT code, with a search for lower electronic states (132 atoms): 1,399 s on 16 vCPUs (AMD EPYC).", "PBEsol relaxation of the unit cell in our DFT code, with starts or steps proposed by the learned potential PET-MAD, and its Berry phases, 2 runs (12 atoms): 63 to 92 s each on 8 vCPUs (AMD EPYC).", "PBEsol relaxations and elastic bands of a clean wall in our DFT code, with starts or steps proposed by the learned potential PET-MAD and a rough term for long-range fields (132 atoms): 7,286 s on 16 vCPUs (AMD EPYC).", "PBEsol single points in our DFT code, with a search for lower electronic states (132 atoms): 385 s on 16 vCPUs (AMD EPYC)."]}